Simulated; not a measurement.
{"formula": "Au6Zn2Al", "space_group": "C2/m", "property": "orbital make-up of the electronic states", "method": {"name": "r²SCAN, with Löwdin's projections of the states", "program": "our DFT code", "known_error": "In our tests on 61 crystals, our DFT code and VASP agreed within 0.05 eV on a centre and 1 point on a share nine times in ten, but another choice of orbitals often changes a share by 10 to 60% of itself, and typically moves a centre by 0.1 eV, or by 0.3 for an early metal's d and 0.7 for a metal's p."}, "notes": ["Our DFT code projects the states on free atoms' orbitals, made orthogonal by Löwdin's method, and our own script averages over energy, so counts and shares are approximate.", "A shell's centre is the mean energy of the middle 80% of its filled states, over all its element's atoms, and its marks are the means around their 10% and 90% points. Its count includes its share of the bonds, so a formally empty shell has one too.", "In our tests against measurement (in arXiv:1505.05245 and arXiv:2007.11150), r²SCAN put the d states of Zn and Cd 1.6 to 3.2 eV too high.", "Energies are from the Fermi level, and states are counted down to −12 eV, or −17 for Zn 3d and Al 3p. A shell may have gaps between its marks, so its centre is a mean and needn't be a level. Weight in a distant band can pull a mark far out, and the centre too.", "Densities of states are of both spins, and are converged to about 5%, except beside narrow peaks and in dips. Those at the Fermi level are averaged over about 0.1 eV, so beside a steep edge they take in its tail.", "These states are calculated without spin–orbit coupling, which would split Au 5d."], "caution": "Some of these results are doubtful; see the notes after them.", "values": {"filled_shells": {"Au 5d": {"electrons_per_atom": 9.7, "centre_eV": -5.04, "lower_mark_eV": -7.0, "upper_mark_eV": -3.2}, "Zn 3d": {"electrons_per_atom": 10.0, "centre_eV": -7.85, "lower_mark_eV": -8.2, "upper_mark_eV": -6.8}, "Al 3p": {"electrons_per_atom": 2.6, "centre_eV": -4.61, "lower_mark_eV": -8.2, "upper_mark_eV": -0.8}}, "states_at_the_fermi_level_per_eV_per_atom": 0.19, "mean_states_per_eV_per_atom_in_ranges_from_the_fermi_level": {"−1.5 to 0 eV": 0.26, "−0.3 to 0 eV": 0.2, "0 to 0.3 eV": 0.2, "0 to 1.5 eV": 0.23}, "shares_at_the_fermi_level_percent": {"Au 5d": 18, "Al 3p": 16, "the rest": 65}, "states_at_the_fermi_level_per_eV_per_atom_of_its_element": {"Au 5d": 0.052, "Zn 3d": 0.004, "Al 3p": 0.29}}, "structure": {"cell": {"a": 9.426, "b": 4.155, "c": 9.488, "beta": 127.25}, "sites": [["Au", "4i", 0.1878, 0, 0.876], ["Au", "4i", 0.324, 0, 0.3408], ["Au", "4i", 0.4361, 0, 0.7844], ["Zn", "4i", 0.1127, 0, 0.4502], ["Al", "2a", 0, 0, 0]], "relaxed_in": "r²SCAN", "starting_structure": "a calculated one from the Alexandria database"}, "ground_state": {"method": "r²SCAN", "program": "our DFT code", "energy_above_hull_meV_per_atom": 22, "magnetic_order": "none"}, "notes_on_the_results": {"notes": ["Within 1.5 eV of the Fermi level the density of states, per eV and atom and averaged over about 0.1 eV, is highest (0.31) at the lower end of that range. Within 1.5 eV of the Fermi level it is lowest (0.19) at the Fermi level.", "The rest of the states lies in shells that aren't named, such as most elements' outer s, or in no orbital, as between the atoms. At the Fermi level it is so large that the named shells are a poor description. Most metals' empty p shells aren't projected on, so their neighbours' counts and shares take in part of that weight.", "The remaining notes are on the crystal's structure and ground state.", "The crystal's relaxation moved far from the starting structure."]}, "run_times": {"this_property": ["Our DFT code, r²SCAN single point with density of states (9 atoms, 10×10×10 k-mesh, 18×18×18 k-mesh for the density of states): 86 s on 16 vCPUs (AMD EPYC)."]}}